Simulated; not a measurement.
{"material": "Pd(001) on Ta₃N₅(110) (pseudobrookite structure)", "family": "metal films on covalent crystals", "design": {"metal": "Pd(001)", "substrate": "Ta3N5(110)"}, "interface": "Pd(001) on Ta₃N₅(110) (pseudobrookite structure)", "metal_structure": "fcc", "model": "A clean film on a clean face, at 0 K. It is strained to a common cell with at least six of its atoms to a layer, and never to a smaller one or a multiple of that, even where the two lattices match, so it usually meets the face at many different sites. The work of adhesion is the work to part them, or twice the metal's surface energy if that is less. The contact angle follows from it by the Young–Dupré equation.", "method": "r²SCAN+rVV10 with PAW at 450 eV, in the DFT code. The learned potential PET-MAD searched for the face's reconstruction and the film's placing, and DFT relaxed the lowest that it found, with the ceramic's lower half held and the film's outer layers rigid. There is no dipole correction. Each material's crystal and surface energy, and an insulator's band edges, were calculated once beforehand, and aren't among this design's timed runs.", "check_against_measurements": {"summary": "This method failed its check. The work of adhesion was compared with published wetting, mostly read at second hand. Nearly all is of liquid drops, whose works were divided by 0.78, the median ratio of the liquids' measured tensions to the calculated surface energies. On 27 pairs, changes were 0.65 J/m² off, where 0.45 was allowed and predicting none gives 0.61, and the values were 0.7 J/m² too high on average, perhaps because the measured faces were oxidised. Changes of metal on one crystal were 0.44 off, against 0.70, and changes of crystal 0.92, against 0.36. The angle was not scored, and the height and the barrier are unchecked. Only six of the listed crystals were compared, and no film of Sb, Bi or a compound.", "properties": {}}, "known_limit": "The work to part is the strained film's, while the metal's surface energy is the unstrained one. The contact angle, the cap on the work of adhesion and any interface energy therefore mix the two, and may be biased where the strain changes the film's area by over 5%, as it does in this cell. The size of that bias wasn't calculated.", "warnings": ["A barrier below about 1 eV may be no barrier at all, since r²SCAN's Fermi level stops near its own conduction edge, which lies up to 0.8 eV below HSE06's."], "caution": "Some of these results are doubtful; see the notes after them.", "work_of_adhesion_J_per_m2": 2.09, "work_to_part_J_per_m2": 2.09, "work_to_part_before_sides_relax_J_per_m2": 2.41, "work_to_part_by_PET_MAD_J_per_m2": 1.68, "given_back_as_sides_relax_J_per_m2": {"film": 0.08, "ceramic": 0.25}, "contact_angle_degrees": 90, "metal_surface_energy_J_per_m2": 2.1, "ceramic_surface_energy_mean_of_both_faces_J_per_m2": 1.48, "first_layer_above_highest_ceramic_atom_angstrom": 1.67, "first_layer_to_nearest_ceramic_atom": {"Pd–N": {"least_angstrom": 1.98, "mean_angstrom": 2.43, "film_atoms": 8, "film_atoms_near_the_least": 4, "near_means_within_angstrom": 0.35}, "Pd–Ta": {"least_angstrom": 2.61, "mean_angstrom": 2.89, "film_atoms": 8, "film_atoms_near_the_least": 5, "near_means_within_angstrom": 0.35}}, "in_the_top_angstrom_of_a_cell_of_the_bare_face": "5 N and 3 Ta", "area_angstrom2": 56.2, "film_principal_strains": [-0.0053, -0.0671], "angle_as_laid_between_film_shortest_in_plane_bond_and_face_shortest_repeat_degrees": 0.0, "k_mesh": [5, 3, 1], "electron_barrier_with_HSE06_edges_eV": 0.8, "ceramic_HSE06_gap_on_its_mesh_eV": 2.29, "barrier_range_over_the_middle_atoms_eV": 0.17, "barrier_definition": "The bulk's HSE06 conduction edge, lined up on the electrostatic potential at the slab's middle atoms, less the slab's r²SCAN+rVV10 Fermi level. The range is the span of those atoms' line-ups. That span is between single sites of a thin, relaxed slab, and isn't the mean's error. In 173 test designs the innermost atoms alone moved the mean by at most about 0.25 eV.", "bulk_HSE06_and_r2SCAN_edges_seconds_on_16_CPUs": 50, "crystals": ["Ta₃N₅ is indexed in Cmcm, with a = 3.869 Å, b = 10.242 Å, c = 10.269 Å, as DFT relaxed it. It started from the Crystallography Open Database's entry 1005006, which PET-MAD relaxed first."], "structure_relaxed_by_PET_MAD": {"cell_angstrom": [[0.0, 5.474, 0.0], [-10.269, 0.0, 0.0], [0.0, 0.0, 28.371]], "elements": ["N", "N", "N", "Ta", "Ta", "Ta", "N", "N", "N", "N", "Ta", "Ta", "Ta", "N", "N", "N", "N", "N", "N", "Ta", "Ta", "Ta", "N", "N", "N", "N", "Ta", "Ta", "Ta", "N", "N", "N", "N", "N", "N", "Ta", "Ta", "Ta", "N", "N", "N", "N", "Ta", "Ta", "Ta", "N", "N", "N", "Pd", "Pd", "Pd", "Pd", "Pd", "Pd", "Pd", "Pd", "Pd", "Pd", "Pd", "Pd", "Pd", "Pd", "Pd", "Pd", "Pd", "Pd", "Pd", "Pd", "Pd", "Pd", "Pd", "Pd", "Pd", "Pd", "Pd", "Pd", "Pd", "Pd", "Pd", "Pd"], "positions_angstrom": [[-0.776, 0.036, 5.5], [-4.36, 0.037, 5.501], [-7.702, 4.826, 5.829], [-2.567, 4.678, 6.057], [-5.754, 4.143, 6.212], [-9.651, 4.142, 6.213], [-1.256, 3.118, 6.431], [-3.881, 3.115, 6.414], [-9.062, 2.206, 6.679], [-6.342, 2.207, 6.684], [-4.527, 1.451, 7.017], [-0.609, 1.45, 7.02], [-7.702, 0.859, 7.236], [-2.568, 0.352, 7.558], [-9.551, 5.156, 7.774], [-5.855, 5.155, 7.775], [-0.764, 1.585, 9.109], [-4.371, 1.586, 9.109], [-7.702, 0.893, 9.326], [-2.568, 0.529, 9.588], [-5.751, 5.379, 9.769], [-9.652, 5.379, 9.769], [-1.223, 4.551, 10.082], [-3.912, 4.551, 10.082], [-9.054, 3.642, 10.399], [-6.364, 3.657, 10.397], [-4.523, 2.814, 10.683], [-0.621, 2.808, 10.698], [-7.715, 2.192, 10.894], [-2.572, 1.837, 11.145], [-9.487, 1.134, 11.382], [-5.899, 1.169, 11.356], [-0.733, 3.002, 12.76], [-4.402, 3.002, 12.719], [-7.732, 2.346, 12.968], [-2.566, 1.906, 13.209], [-5.78, 1.324, 13.39], [-9.683, 1.297, 13.46], [-1.216, 0.435, 13.559], [-3.94, 0.599, 13.969], [-9.064, 5.176, 14.396], [-6.391, 5.027, 13.79], [-4.554, 4.158, 14.307], [-0.667, 4.138, 14.36], [-7.694, 3.632, 14.46], [-2.59, 3.432, 14.617], [-9.572, 2.624, 15.01], [-5.943, 2.69, 14.946], [-13.63, 6.167, 16.335], [-11.192, 4.999, 16.866], [-8.514, 5.185, 16.656], [-16.04, 4.875, 16.792], [-13.531, 8.886, 16.57], [-11.072, 7.72, 16.674], [-8.377, 7.875, 16.764], [-15.978, 7.582, 16.831], [-14.908, 6.32, 18.868], [-12.378, 6.509, 18.776], [-9.8, 6.424, 18.841], [-7.224, 6.385, 18.815], [-14.861, 3.6, 18.886], [-12.309, 3.721, 18.932], [-9.743, 3.688, 18.826], [-7.172, 3.668, 18.839], [-13.621, 5.037, 20.925], [-11.054, 5.037, 20.925], [-8.486, 5.037, 20.925], [-16.188, 5.037, 20.925], [-13.621, 7.774, 20.925], [-11.054, 7.774, 20.925], [-8.486, 7.774, 20.925], [-16.188, 7.774, 20.925], [-14.905, 6.406, 22.871], [-12.337, 6.406, 22.871], [-9.77, 6.406, 22.871], [-7.203, 6.406, 22.871], [-14.905, 3.669, 22.871], [-12.337, 3.669, 22.871], [-9.77, 3.669, 22.871], [-7.203, 3.669, 22.871]]}, "structure_relaxed_by_DFT": {"cell_angstrom": [[0.0, 5.474, 0.0], [-10.269, 0.0, 0.0], [0.0, 0.0, 28.371]], "elements": ["N", "N", "N", "Ta", "Ta", "Ta", "N", "N", "N", "N", "Ta", "Ta", "Ta", "N", "N", "N", "N", "N", "N", "Ta", "Ta", "Ta", "N", "N", "N", "N", "Ta", "Ta", "Ta", "N", "N", "N", "N", "N", "N", "Ta", "Ta", "Ta", "N", "N", "N", "N", "Ta", "Ta", "Ta", "N", "N", "N", "Pd", "Pd", "Pd", "Pd", "Pd", "Pd", "Pd", "Pd", "Pd", "Pd", "Pd", "Pd", "Pd", "Pd", "Pd", "Pd", "Pd", "Pd", "Pd", "Pd", "Pd", "Pd", "Pd", "Pd", "Pd", "Pd", "Pd", "Pd", "Pd", "Pd", "Pd", "Pd"], "positions_angstrom": [[-0.776, 0.036, 5.5], [-4.36, 0.037, 5.501], [-7.702, 4.826, 5.829], [-2.567, 4.678, 6.057], [-5.754, 4.143, 6.212], [-9.651, 4.142, 6.213], [-1.256, 3.118, 6.431], [-3.881, 3.115, 6.414], [-9.062, 2.206, 6.679], [-6.342, 2.207, 6.684], [-4.527, 1.451, 7.017], [-0.609, 1.45, 7.02], [-7.702, 0.859, 7.236], [-2.568, 0.352, 7.558], [-9.551, 5.156, 7.774], [-5.855, 5.155, 7.775], [-0.764, 1.585, 9.109], [-4.371, 1.586, 9.109], [-7.702, 0.893, 9.326], [-2.568, 0.529, 9.588], [-5.751, 5.379, 9.769], [-9.652, 5.379, 9.769], [-1.223, 4.551, 10.082], [-3.912, 4.551, 10.082], [-9.048, 3.639, 10.386], [-6.366, 3.648, 10.381], [-4.534, 2.823, 10.688], [-0.611, 2.818, 10.706], [-7.714, 2.205, 10.904], [-2.567, 1.848, 11.127], [-9.498, 1.13, 11.373], [-5.903, 1.159, 11.35], [-0.73, 2.994, 12.744], [-4.4, 2.982, 12.707], [-7.733, 2.328, 12.95], [-2.562, 1.894, 13.175], [-5.755, 1.284, 13.374], [-9.673, 1.272, 13.439], [-1.224, 0.431, 13.585], [-3.931, 0.564, 13.918], [-9.043, 5.15, 14.324], [-6.397, 5.011, 13.817], [-4.534, 4.144, 14.292], [-0.671, 4.135, 14.358], [-7.696, 3.571, 14.464], [-2.592, 3.378, 14.595], [-9.563, 2.604, 14.982], [-5.921, 2.65, 14.9], [-13.604, 6.191, 16.303], [-11.21, 4.95, 16.818], [-8.529, 5.146, 16.626], [-16.05, 4.89, 16.734], [-13.541, 8.916, 16.551], [-11.078, 7.658, 16.677], [-8.379, 7.83, 16.75], [-15.969, 7.595, 16.795], [-14.881, 6.33, 18.829], [-12.354, 6.444, 18.769], [-9.773, 6.392, 18.811], [-7.203, 6.372, 18.778], [-14.864, 3.605, 18.85], [-12.305, 3.652, 18.907], [-9.744, 3.658, 18.787], [-7.179, 3.658, 18.796], [-13.608, 5.015, 20.874], [-11.041, 5.015, 20.874], [-8.474, 5.015, 20.874], [-16.175, 5.015, 20.874], [-13.608, 7.752, 20.874], [-11.041, 7.752, 20.874], [-8.474, 7.752, 20.874], [-16.175, 7.752, 20.874], [-14.892, 6.383, 22.82], [-12.324, 6.383, 22.82], [-9.757, 6.383, 22.82], [-7.19, 6.383, 22.82], [-14.892, 3.646, 22.82], [-12.324, 3.646, 22.82], [-9.757, 3.646, 22.82], [-7.19, 3.646, 22.82]]}, "notes_on_the_results": {"warnings": ["The first layer's atoms have moved sideways against one another by 0.5 Å in rms, so that layer has turned or rearranged under the rest of the film, and the results are for that structure. In PET-MAD this placing takes 1.68 J/m² to part, against a median of 1.68 for all 16."]}, "run_times": ["search of a film's placings with PET-MAD (80 atoms): 80 s on 16 vCPUs (AMD EPYC).", "r²SCAN+rVV10 relaxation of a slab, 5 runs (32 to 80 atoms): 68 to 433 s each on 16 vCPUs (AMD EPYC, Intel Xeon).", "r²SCAN+rVV10 levels of a slab (80 atoms): 62 s on 16 vCPUs (AMD EPYC)."]}